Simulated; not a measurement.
{"formula": "La2IrSn", "space_group": "P2_1/m", "property": "relaxed structure and formation energy", "method": {"name": "r²SCAN", "program": "our DFT code", "known_error": "On alloys and other crystals with few anions or none in our tests, it missed measured formation enthalpies by 0.05 eV per atom and volumes by 1.5% on average. Its competing phases and elements may have used any of our builds. Put on one zero, their energies agreed within 0.13 meV per atom in nine of ten, but about one magnetic run in fifty ended in another state."}, "notes": ["The values with spin–orbit coupling rest on a further run, with no atom moved. All the others leave it out. In our tests on six compounds, our DFT code and VASP differed by 0.01 eV per atom on average in the coupling's effect on the formation energy.", "The hull is built from a list of measured and predicted phases of these elements, in the same method. Most of those were relaxed by a learned potential and then loosely by DFT, which in a few left the potential's cell as it was.", "In our tests the cohesive energies of 22 transition metals missed by 0.4 eV per atom on average, and a compound carries its elements' errors in proportion.", "The states at the Fermi level are averaged over about 0.1 eV.", "A label such as La1 counts that element's sites, in the structure's order.", "The formation energy is relative to double hcp La, fcc Ir and grey Sn.", "r²SCAN puts grey tin, the reference for Sn, about 0.1 eV per atom too far below white tin, the metal (against the real difference in Mehl et al., arXiv:2010.07168). So a metal's formation energy can be about 0.1 eV too high for each Sn atom, as our fit to measured intermetallics also finds, with a wide scatter. That changes its energy above the hull only where elemental Sn is a competing phase."], "values": {"formation_energy_eV_per_atom": -0.833, "energy_above_hull_meV_per_atom": 49, "cohesive_energy_eV_per_atom": 5.39, "band_gap_eV": 0.0, "states_at_fermi_level_per_eV_per_atom": 0.74, "unenhanced_sommerfeld_coefficient_mJ_per_K2_per_mol_of_atoms": 1.74, "density_g_per_cm3": 8.46, "volume_Å3_per_atom": 28.9, "magnetic_order": "none", "formation_energy_with_spin_orbit_eV_per_atom": -0.819, "band_gap_with_spin_orbit_eV": 0.0, "states_at_fermi_level_with_spin_orbit_per_eV_per_atom": 0.75, "dimensions_of_bonding": 3, "is_polar": false, "nearest_neighbours_Å": {"La–Ir": 2.89, "Ir–Sn": 2.93}, "neighbours": {"La1": "2 Ir at 2.89 Å (89° apart), 4 Sn (1 at 3.28, 2 at 3.43 and 1 at 3.47 Å) and 7 La at 4.00 to 4.07 Å [1 more Ir at 3.96 Å]", "La2": "3 Ir (2 at 2.92 and 1 at 3.23 Å), 3 Sn (1 at 3.37 and 2 at 3.45 Å) and 9 La at 3.82 to 4.07 Å [1 more Ir at 3.89 Å]", "Ir": "5 La (2 at 2.89, 2 at 2.92 and 1 at 3.23 Å) and 2 Sn at 2.93 Å", "Sn": "2 Ir at 2.93 Å (88° apart) and 7 La at 3.28 to 3.47 Å"}, "lowest_mixture_of_other_formulas": [{"formula": "La3IrSn2", "space_group": "Pnma", "share_of_atoms": 0.75, "formation_energy_eV_per_atom": -0.909, "structure_is_from": "Alexandria"}, {"formula": "LaIr", "space_group": "P6_3/mmc", "share_of_atoms": 0.25, "formation_energy_eV_per_atom": -0.8, "structure_is_from": "Alexandria"}], "energy_above_that_mixture_meV_per_atom": 49}, "structure": {"cell": {"a": 6.552, "b": 4.068, "c": 9.227, "beta": 109.94}, "sites": [["La", "2e", 0.1711, 0.25, 0.3888], ["La", "2e", 0.74, 0.25, 0.9597], ["Ir", "2e", 0.109, 0.25, 0.8006], ["Sn", "2e", 0.6409, 0.25, 0.2947]], "relaxed_in": "r²SCAN", "before_relaxation": {"source": "a guess, made by putting other elements into a known structure and scaling its cell", "space_group": "P2_1/m", "cell": {"a": 6.303, "b": 4.389, "c": 8.841, "beta": 110.1}, "sites": [["La", "2e", 0.1844, 0.25, 0.4088], ["La", "2e", 0.723, 0.25, 0.947], ["Ir", "2e", 0.1346, 0.25, 0.7899], ["Sn", "2e", 0.6403, 0.25, 0.2932]]}}, "notes_on_the_results": {"notes": ["DFT reaches this structure both by itself and after a learned potential has taken the relaxation's first steps. No distortion of lower symmetry was looked for, except any that an order of spins or orbitals brings, so the crystal may be unstable against one.", "Another structure of this formula, one from Alexandria in space group Cmcm, lies 10 meV per atom above the crystal.", "No lower state came from starting with parallel spins."]}, "run_times": {"relaxation_and_ground_state": ["The learned potential PET-MAD, first guess at the structure, which DFT may not use (8 atoms): 13 s on 4 vCPUs (Intel Xeon).", "Our DFT code, r²SCAN single point, 5 runs (8 atoms): from 18 s (36 k-points, spin-polarised) to 37 s (144 k-points, spin-polarised, light settings) on 4 vCPUs (Intel Xeon), summing to 2.2 min.", "Our DFT code, r²SCAN single point (8 atoms, 378 k-points): 7 s on 16 vCPUs (AMD EPYC).", "Our DFT code, r²SCAN relaxation (8 atoms, 168 k-points, 5 steps): 8 s on 16 vCPUs (AMD EPYC).", "Our DFT code, r²SCAN relaxation, 2 runs (8 atoms): 22 s (60 k-points, 3 steps) and 37 s (72 k-points, 6 steps) on 4 vCPUs (Intel Xeon).", "Our DFT code, r²SCAN single point with band energies (8 atoms, 200 k-points, bands at 272 k-points): 8 s on 16 vCPUs (AMD EPYC).", "Our DFT code, r²SCAN single point with density of states (8 atoms, 96 k-points, 768-point k-mesh for the density of states): 6 s on 16 vCPUs (AMD EPYC).", "Our DFT code, r²SCAN+SOC single point with density of states (8 atoms, 96 k-points, 768-point k-mesh for the density of states): 27 s on 16 vCPUs (AMD EPYC).", "Together these used 29 vCPU-minutes."]}}